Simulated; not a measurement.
{"formula": "Cs7Ni4F15", "space_group": "P2_1/c", "property": "Bader charges", "method": {"name": "r²SCAN+U (U = 2.4 eV on Ni), with Bader's analysis of the density", "program": "our DFT code", "known_error": "In our tests on over 100 crystals, our DFT code's and VASP's mean charges of an element differed by 0.01 e in the median, and by about 0.3 e at most, in perchlorates, where our DFT code's match a calculation with all the electrons."}, "notes": ["A Bader charge is not an oxidation state: in a salt it's usually smaller, and in an alloy it also counts how the atoms share the space.", "Our own script averages the atoms' charges, and gives any maximum of the density on a bond between two like atoms of a non-metal or metalloid to those atoms.", "The remaining notes are on the crystal's structure and ground state.", "In our tests on five chlorides and bromides, the gap in r²SCAN with a U was up to 1.5 eV too narrow. We have tested no fluoride, whose gap may be several eV too narrow.", "r²SCAN+U can choose the wrong magnetic order, or give one to a crystal that really has none."], "values": {"mean_charges_e": {"Cs": 0.91, "Ni": 1.46, "F": -0.82}, "mean_basin_volumes_Å3": {"Cs": 33.5, "Ni": 8.8, "F": 14.4}}, "structure": {"cell": {"a": 7.873, "b": 10.876, "c": 11.466, "beta": 92.79}, "sites": [["Cs", "2a", 0, 0, 0], ["Cs", "4e", 0.1625, 0.1542, 0.3036], ["Cs", "4e", 0.3305, 0.0045, 0.6678], ["Cs", "4e", 0.4973, 0.1805, 0.0275], ["Ni", "4e", 0.0768, 0.6623, 0.9296], ["Ni", "4e", 0.2575, 0.6729, 0.7299], ["F", "2c", 0, 0, 0.5], ["F", "4e", 0.0216, 0.6021, 0.7614], ["F", "4e", 0.1478, 0.2357, 0.5554], ["F", "4e", 0.1676, 0.7353, 0.0834], ["F", "4e", 0.1698, 0.691, 0.337], ["F", "4e", 0.3099, 0.5928, 0.8941], ["F", "4e", 0.3308, 0.5272, 0.6439], ["F", "4e", 0.4843, 0.7485, 0.7229]], "relaxed_in": "r²SCAN+U (U = 2.4 eV on Ni)", "starting_structure": "a calculated one from the Materials Project"}, "ground_state": {"method": "r²SCAN+U", "program": "our DFT code", "energy_above_hull_meV_per_atom": 0, "magnetic_order": "antiferromagnetic"}, "run_times": {"this_property": ["Our DFT code, r²SCAN+U single point with Bader charges (52 atoms, 54 k-points, spin-polarised): 7.5 min on 16 vCPUs (AMD EPYC)."]}}